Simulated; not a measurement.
{"material": "A free film of rock salt (Fm-3m) AlN with (100) faces, 9 layers of cations thick, at its crystal's own lattice, bare", "series": ["A free film of rock salt (Fm-3m) AlN with (100) faces, at its crystal's own lattice, bare. What changes is the thickness.", "A free film of a compound in the phase rock salt (Fm-3m) with (100) faces, 9 layers of cations thick, at its crystal's own lattice, bare. What changes is the compound."], "method": "Plane-wave PAW DFT in VASP 6.6.1, with static nuclei and a 600 eV cutoff, on a neutral periodic film of Al9N9 with 14 Å of vacuum and a dipole correction. It was cut from the crystal's r²SCAN+rVV10 structure (indexed on a cell of 4.030, 4.030 and 4.030 Å at 90.0°, 90.0° and 90.0°), with a face of 2.850 × 2.850 Å at 90.0°. Energies are on a 3×5 k-mesh that is shifted off Γ. Levels are on a 6×6 one with Γ, which can miss a band's edge, and so are HSE06's energies, as differences from r²SCAN+rVV10's. One-shot HSE06 is HSE06's energy and levels on r²SCAN+rVV10's orbitals, without self-consistency. There is no vibrational energy, substrate or electrode. The learned potential PET-MAD, with an electrostatic term of ours, relaxed 109 arrangements of a face on 1 cut between the layers of cations, with the inside held, and then 10 whole films. With its steps, r²SCAN+rVV10 relaxed 1 structure. No larger cell was searched, and no other phase unless the film fell into it. Every atom was free, with no symmetry. The other functionals' values are single points on that structure and on its crystal's. By our own marks, a film keeps its phase if at most a twentieth of its middle layers' bonds break, as few are new, and as vectors they lie within 0.35 Å of the crystal's on average. A bond that moves by over 1.2 Å counts as broken.", "known_errors": ["r²SCAN+rVV10's bare surface energies, as means over Wulff shapes, against 17 measured on oxides, nearly all by calorimetry on powders: 28% off on average (our mark is 25%), and 7 are too large in size; the changes between them are 79% off (mark 50%), and 37 of 49 go the right way. This missed our marks. The measurements disagree too: monoclinic ZrO2 has 3.45 J/m² by its heat of solution (Radha et al., 2009), and 1.93 by that of adsorbing water (Drazin and Castro, 2015).", "r²SCAN+rVV10's shifts of the outer atoms, against 18 from diffraction on TiO2, Al2O3, MgO and ZnO: 64% off on average (our mark is 40%), and 12 are too large in size; 16 of 18 have the right sign. This missed our marks.", "The crystals' ionisation energies in HSE06, one-shot or self-consistent, against 9 from photoemission on oxides and GaN: 7% off on average (our mark is 10%), and 3 are too large in size; the changes between them are 71% off (mark 50%), and 24 of 27 go the right way. This missed our marks.", "A search with twice the effort, from another seed, found a lower form, by over 0.02 J/m², in 0 of 40 bare films that keep their phase. The largest gain was 0.00 J/m², or 0% of their mean surface energy.", "The records give the forms so found, but a film with no such start may have missed as much.", "In PBEsol, Quantum ESPRESSO's energies for each area differ from VASP's by 1.1% on average, in 82 of our bare films.", "On average over the 39 of our bare AlN films that had both, one-shot HSE06 differs from self-consistent HSE06 by 0.2% in the energy for each area, +0.12 eV (+1.9%) in the ionisation energy and +0.01 eV (+0.3%) in the gap."], "thickness_at_the_crystal's_density_nm": 1.81, "r²SCAN+rVV10_phase": "Of the 30 bonds that its middle has as cut, it has broken 0, and it has made 0 new. As vectors they lie 0.00 Å from the crystal's. The coordination there is 6.0. So it keeps its phase.", "energies": {"about": "The film's energy over that of its crystal, for the area of its two faces, so it's their mean.", "surface_energy_J_per_m2": {"r²SCAN+rVV10": 1.813, "r²SCAN": 1.539, "PBEsol": 1.51, "LDA": 1.709, "one-shot HSE06": 1.487, "spread_as_percent_of_the_main_value": 18}, "the_compound's_usual_phase": "wurtzite (P6₃mc)", "the_film's_energy_over_that_phase's_crystal_meV_per_cation": {"r²SCAN+rVV10": 493.4, "r²SCAN": 504.4, "PBEsol": 377.2, "LDA": 380.6, "one-shot HSE06": 481.9}, "its_own_crystal's_part_of_that_meV_per_cation": {"r²SCAN+rVV10": 289.1, "r²SCAN": 331.0, "PBEsol": 207.2, "LDA": 188.1, "one-shot HSE06": 314.4}}, "r²SCAN+rVV10_stress": {"about": "The film's stress beyond its crystal's, as the mean of its two faces. It's positive where a face would shrink, and x is along the cell's first axis.", "surface_stress_N_per_m": {"xx": 6.25, "yy": 6.24, "xy": 0.0}}, "levels_eV": {"the_top's_vacuum_over_the_bottom's": {"r²SCAN+rVV10": 0.0, "r²SCAN": 0.0, "PBEsol": 0.0, "LDA": 0.0}, "about_the_edges": "Against the vacuum beside each face. The film's own edges are its last filled and first empty levels, wherever in the film they lie. The crystal's edges are those of the bulk, placed by the mean potential at the middle layers' cations, so they leave out surface states and confinement.", "the_film's_own_edges": {"r²SCAN+rVV10": {"top": {"ionisation_energy": 4.91, "electron_affinity": 1.11}, "bottom": {"ionisation_energy": 4.9, "electron_affinity": 1.11}, "gap": 3.79}, "one-shot HSE06": {"top": {"ionisation_energy": 5.47, "electron_affinity": 1.05}, "bottom": {"ionisation_energy": 5.47, "electron_affinity": 1.05}, "gap": 4.42}}, "the_crystal's_edges": {"r²SCAN+rVV10": {"top": {"ionisation_energy": 4.85, "electron_affinity": -0.71}, "bottom": {"ionisation_energy": 4.85, "electron_affinity": -0.71}, "gap": 5.56}, "one-shot HSE06": {"top": {"ionisation_energy": 5.41, "electron_affinity": -0.58}, "bottom": {"ionisation_energy": 5.41, "electron_affinity": -0.58}, "gap": 5.98}}}, "r²SCAN+rVV10_structure": {"about": "Coordinations are Hoppe's effective ones, with their weighted bond lengths. An anion's charge is Bader's, with its hydrogens'. A face's anions are those down to 1.2 Å under its outer layer of cations.", "space_group_within_0.05_A": "P4/mmm", "its_cut_leaves_two_like_faces": true, "the_crystal": {"coordination": 6.0, "bond_A": 2.015, "bader_charge_e": 2.47, "anions": ["1 N on 6 cations at 2.01 Å, -2.47 e"]}, "layers_of_cations_from_the_top": {"coordination": [5.0, 6.0, 6.0, 6.0, 6.0, 6.0, 6.0, 6.0, 5.0], "bond_A": [2.011, 2.022, 2.015, 2.016, 2.015, 2.016, 2.015, 2.022, 2.011], "bader_charge_e": [2.44, 2.47, 2.47, 2.47, 2.47, 2.47, 2.47, 2.47, 2.44]}, "spacings_between_them_A": [1.981, 2.024, 2.015, 2.016, 2.016, 2.015, 2.024, 1.981], "their_changes_from_the_crystal's_percent": [-1.7, 0.4, 0.0, 0.1, 0.1, 0.0, 0.4, -1.7], "each_face's_anions_and_any_foreign_ones_inside": {"top": ["1 N on 5 cations at 2.02 Å, -2.43 e"], "bottom": ["1 N on 5 cations at 2.02 Å, -2.43 e"]}, "cell_A": [[2.85, 0.0, 0.0], [0.0, 2.85, 0.0], [0.0, 0.0, 30.2]], "fractional_positions": {"N": "0.0087 0.9986 0.7684; 0.5087 0.4986 0.7001; 0.0086 0.9986 0.6336; 0.5085 0.4985 0.5668; 0.0084 0.9985 0.5000; 0.5084 0.4984 0.4332; 0.0083 0.9984 0.3664; 0.5083 0.4984 0.2999; 0.0083 0.9984 0.2316", "Al": "0.5087 0.4986 0.7661; 0.0086 0.9986 0.7005; 0.5086 0.4985 0.6335; 0.0085 0.9985 0.5668; 0.5084 0.4984 0.5000; 0.0084 0.9984 0.4332; 0.5083 0.4984 0.3665; 0.0083 0.9984 0.2995; 0.5083 0.4984 0.2339"}}, "run_times": ["a crystal's r²SCAN+rVV10 relaxation in VASP, with steps from PET-MAD, 2 runs (2 to 4 atoms): 84 to 162 s each on 8 vCPUs (AMD EPYC).", "a search of the faces with the learned potential PET-MAD, 2 runs (18 atoms): 54 to 95 s each on 16 vCPUs (AMD EPYC).", "a film's r²SCAN+rVV10 relaxation in VASP, with steps from PET-MAD (18 atoms): 261 s on 16 vCPUs (AMD EPYC).", "a film's single points in VASP, in r²SCAN+rVV10, r²SCAN, PBEsol and the LDA, with Bader's charges by critic2 (18 atoms): 155 s on 16 vCPUs (AMD EPYC).", "a film's one-shot HSE06 single point in VASP, after one in r²SCAN+rVV10 (18 atoms): 162 s on 16 vCPUs (AMD EPYC).", "a crystal's single points in VASP, in r²SCAN+rVV10, r²SCAN, PBEsol and the LDA, with Bader's charges by critic2, 3 runs (2 to 4 atoms): 86 to 229 s each on 8 vCPUs (AMD EPYC).", "a crystal's one-shot HSE06 single point in VASP, after one in r²SCAN+rVV10, 3 runs (2 to 4 atoms): 55 to 73 s each on 8 vCPUs (AMD EPYC)."]}